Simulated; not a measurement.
{"material": "amorphous Si₆₄Al₃₆ oxide", "family": "silicate glasses and oxynitrides", "design": {"base": "Si", "second": "Al", "second_percent": 36, "third": null, "third_percent": 0, "fourth": null, "fourth_percent": 0, "nitrogen": 0}, "nominal_atomic_percent": {"Al": 12.77, "O": 64.54, "Si": 22.7}, "method": "One cell of this glass, which learned potentials quenched from the melt and DFT then relaxed. One cell's values scatter about the glass's. Springs kept the hot anions from pairing. So fast a quench leaves more disorder than a real glass has, and the composition may really crystallise or unmix. VASP then calculated the cells in r²SCAN+rVV10 at one k-point, without spin. A learned potential proposes how the ions follow a strain or a field, and directions in which it slides are pinned. That can leave one cell's modulus a fifth too high. The moduli are Voigt's averages, an upper bound. Neighbours are counted within 1.32 times the cation's usual distance to its three nearest anions, and their means are over the cations. The mean bond length averages each kind of bond's median. The formation energy is from the elements' crystals and molecules, with no correction. The electrons' responses are plain r²SCAN's. The spectrum is of independent electrons on a finer mesh, with the empty bands raised by HSE06's shift. Tauc's line is fitted where α is 30,000 to 200,000 per cm, and no gap is given where it ends well below the cells' lowest transitions. The index is at 633 nm, from ε∞ in a finite field, with that spectrum's dispersion.", "check_against_measurements": {"summary": "Against measurements on dense films and bulk glasses of oxides and oxynitrides, this method's mean error, and its root-mean-square error in a change, were: density 1% low and 5% (45 cases); Young's modulus 18% low and 21% (29 cases); index 1% high and 3% (34 cases); dielectric constant κ 3% low and 37% (76 cases); Tauc gap 13% low and 23% (31 cases, and 1 with no value). Over amorphous materials of all sorts, they were 1% high and 2% for 50 bond lengths, and 1% high and 13% for 53 coordination numbers. No formation energy or thermal conductivity was compared.", "properties": {"density": {"bar": "met", "least_change_taken_as_resolved": "12%"}, "Young's modulus": {"bar": "missed, with an error in a change of 21% (23% among films), against a bar of 11% and 64% for predicting no change", "least_change_taken_as_resolved": "26%"}, "refractive index": {"bar": "missed, with an error in a change of 4.1% among films, against a bar of 3.5% and 19% for predicting no change", "least_change_taken_as_resolved": "7%"}, "dielectric constant κ": {"bar": "missed, with an error in a change of 37% (45% among films), against a bar of 15% and 90% for predicting no change", "least_change_taken_as_resolved": "57%"}, "Tauc gap": {"bar": "missed, with an error in a change of 23%, against a bar of 9% and 39% for predicting no change", "least_change_taken_as_resolved": "26%"}, "mean bond length": {"bar": "missed, with an error in a change of 2.7% among films, against a bar of 2% and 22% for predicting no change", "least_change_taken_as_resolved": "4%"}, "mean coordination number": {"bar": "missed, with an error in a change of 13% (15% among films), against a bar of 10% and 69% for predicting no change", "least_change_taken_as_resolved": "17%"}}}, "atoms_in_the_cell": {"Al": 12, "O": 64, "Si": 23}, "density_g_per_cm3": 2.459, "youngs_modulus_gpa": 81.575, "mean_coordination": 3.943, "mean_bond_length_angstrom": 1.661, "formation_energy_ev_per_atom": -2.962, "static_dielectric_constant": 4.955, "refractive_index": 1.53, "tauc_gap_ev": 6.331, "bulk_modulus_gpa": 54.181, "shear_modulus_gpa": 32.654, "electronic_dielectric_constant": 2.313, "hse06_gap_between_levels_at_gamma_ev": 5.262, "failures": [], "structure_from_the_learned_potential": {"cubic_cell_side_angstrom": 11.061, "positions_angstrom": {"Al": [[7.511, 6.108, 10.99], [5.9, 2.252, 7.841], [2.8, 2.6, 6.992], [1.184, 10.324, 9.751], [9.831, 3.814, 6.759], [8.564, 0.863, 7.014], [10.578, 5.422, 8.789], [3.775, 1.705, 3.077], [8.96, 7.834, 4.816], [3.564, 8.679, 10.765], [8.116, 0.3, 1.699], [1.19, 7.807, 4.664]], "O": [[8.174, 4.534, 10.664], [10.995, 4.577, 10.191], [2.817, 8.294, 4.913], [9.543, 0.061, 2.747], [1.072, 6.998, 0.461], [1.893, 3.504, 5.804], [3.73, 1.65, 10.61], [9.059, 4.747, 8.127], [8.74, 0.145, 0.119], [9.735, 4.694, 5.329], [3.429, 3.213, 2.306], [10.718, 8.556, 5.349], [1.807, 10.758, 0.234], [10.85, 7.105, 9.133], [4.509, 3.25, 7.021], [1.084, 7.512, 2.994], [4.454, 10.077, 10.385], [0.382, 4.802, 7.37], [9.616, 2.172, 6.711], [7.104, 6.779, 1.418], [7.914, 6.944, 5.918], [7.148, 6.236, 9.295], [0.634, 1.738, 2.974], [1.386, 2.674, 0.03], [5.055, 0.94, 8.546], [1.962, 8.642, 9.762], [2.928, 5.92, 1.972], [6.815, 10.226, 2.103], [5.84, 5.333, 6.351], [5.267, 7.731, 5.974], [10.637, 10.656, 9.404], [2.851, 8.7, 1.411], [1.089, 9.964, 7.002], [9.357, 10.41, 6.582], [6.757, 3.528, 8.576], [3.483, 4.371, 10.941], [3.838, 9.793, 6.655], [9.372, 2.745, 3.585], [8.235, 0.704, 8.692], [10.237, 3.126, 1.22], [4.732, 1.605, 4.485], [0.973, 10.192, 2.668], [2.168, 6.074, 9.322], [5.128, 9.531, 4.17], [4.156, 7.042, 10.674], [2.618, 1.026, 6.415], [5.33, 4.959, 1.789], [4.609, 5.27, 8.721], [7.037, 0.23, 4.446], [2.625, 10.992, 8.771], [6.921, 2.943, 4.383], [7.43, 1.916, 1.986], [0.252, 4.462, 3.184], [7.765, 4.569, 2.603], [6.191, 6.31, 3.936], [10.127, 2.08, 9.874], [2.506, 3.037, 8.694], [6.774, 1.501, 6.515], [3.085, 5.558, 6.691], [0.169, 0.066, 4.881], [0.944, 6.038, 5.164], [3.333, 0.245, 2.338], [9.786, 6.718, 3.748], [7.789, 8.851, 4.123]], "Si": [[2.234, 10.347, 1.708], [10.708, 3.01, 2.743], [3.645, 5.76, 9.874], [3.791, 4.602, 1.631], [6.292, 1.56, 4.915], [1.981, 7.226, 1.769], [1.608, 4.989, 6.281], [7.862, 3.005, 3.053], [7.705, 4.681, 9.099], [4.076, 0.373, 9.64], [9.384, 0.589, 9.813], [11.005, 0.255, 3.289], [2.563, 10.672, 7.087], [10.875, 3.122, 10.818], [6.68, 9.896, 3.658], [1.154, 7.207, 9.93], [10.579, 5.447, 4.242], [4.532, 4.909, 7.142], [6.399, 6.645, 5.536], [2.719, 2.858, 10.26], [10.8, 10.095, 6.028], [4.264, 8.844, 5.369], [6.62, 5.693, 2.521]]}}, "structure_relaxed_by_dft": {"cubic_cell_side_angstrom": 11.041, "positions_angstrom": {"Al": [[7.508, 6.128, 10.949], [5.89, 2.249, 7.825], [2.805, 2.592, 6.97], [1.195, 10.305, 9.737], [9.825, 3.791, 6.75], [8.53, 0.854, 7.003], [10.568, 5.41, 8.759], [3.741, 1.698, 3.097], [8.946, 7.828, 4.804], [3.571, 8.657, 10.754], [8.1, 0.314, 1.698], [1.185, 7.79, 4.66]], "O": [[8.171, 4.544, 10.658], [10.985, 4.583, 10.172], [2.806, 8.281, 4.907], [9.513, 0.073, 2.755], [1.044, 7.005, 0.448], [1.91, 3.493, 5.764], [3.737, 1.647, 10.605], [9.054, 4.718, 8.115], [8.757, 0.144, 0.133], [9.71, 4.681, 5.328], [3.417, 3.207, 2.321], [10.689, 8.532, 5.342], [1.801, 10.744, 0.242], [10.845, 7.096, 9.071], [4.509, 3.235, 7.0], [1.062, 7.493, 2.995], [4.46, 10.056, 10.374], [0.391, 4.765, 7.35], [9.599, 2.149, 6.695], [7.083, 6.788, 1.4], [7.909, 6.951, 5.918], [7.129, 6.219, 9.257], [0.634, 1.732, 2.979], [1.39, 2.673, 0.032], [5.036, 0.939, 8.514], [1.975, 8.63, 9.742], [2.896, 5.904, 1.955], [6.788, 10.232, 2.089], [5.845, 5.311, 6.328], [5.259, 7.713, 5.978], [10.631, 10.645, 9.376], [2.834, 8.681, 1.413], [1.083, 9.933, 7.001], [9.317, 10.379, 6.569], [6.749, 3.51, 8.573], [3.487, 4.357, 10.921], [3.834, 9.776, 6.65], [9.347, 2.746, 3.58], [8.216, 0.702, 8.684], [10.224, 3.125, 1.221], [4.705, 1.598, 4.502], [0.956, 10.164, 2.669], [2.173, 6.058, 9.305], [5.117, 9.506, 4.159], [4.165, 7.024, 10.663], [2.591, 1.02, 6.398], [5.314, 4.959, 1.793], [4.609, 5.243, 8.704], [7.019, 0.233, 4.437], [2.627, 10.973, 8.762], [6.89, 2.943, 4.362], [7.41, 1.926, 1.968], [0.26, 4.452, 3.194], [7.754, 4.577, 2.596], [6.183, 6.318, 3.926], [10.111, 2.085, 9.851], [2.512, 3.028, 8.671], [6.771, 1.503, 6.502], [3.09, 5.55, 6.665], [0.163, 0.057, 4.883], [0.929, 6.03, 5.163], [3.328, 0.231, 2.357], [9.748, 6.702, 3.734], [7.779, 8.84, 4.1]], "Si": [[2.223, 10.323, 1.715], [10.689, 3.006, 2.744], [3.653, 5.745, 9.856], [3.777, 4.593, 1.633], [6.273, 1.561, 4.911], [1.952, 7.214, 1.763], [1.614, 4.972, 6.257], [7.841, 3.015, 3.04], [7.701, 4.664, 9.086], [4.08, 0.372, 9.63], [9.379, 0.591, 9.794], [10.978, 0.252, 3.293], [2.556, 10.651, 7.081], [10.861, 3.126, 10.798], [6.662, 9.88, 3.641], [1.156, 7.199, 9.894], [10.549, 5.439, 4.24], [4.536, 4.896, 7.122], [6.395, 6.635, 5.529], [2.724, 2.851, 10.24], [10.769, 10.067, 6.031], [4.258, 8.823, 5.364], [6.608, 5.702, 2.507]]}}, "run_times": ["melt and quench on the learned potential PET-MAD-S 1.6 (with VASP's single points, to correct its pressure), 4 runs (96 to 104 atoms): 6,552 to 7,646 s each on 4 vCPUs (AMD EPYC).", "r²SCAN+rVV10 relaxation in VASP, 6 runs (96 to 104 atoms): 175 to 389 s each on 16 vCPUs (AMD EPYC, Intel Xeon).", "r²SCAN response to a field in VASP, 4 runs (96 to 104 atoms): 804 to 1,397 s each on 16 vCPUs (AMD EPYC, Intel Xeon).", "r²SCAN response to a field in VASP (again, by damped steps, as the Born charges had missed their sum rule), 3 runs (96 to 104 atoms): 1,145 to 2,626 s each on 16 vCPUs (AMD EPYC).", "r²SCAN+rVV10 force constants in VASP, 4 runs (96 to 104 atoms): 423 to 732 s each on 16 vCPUs (AMD EPYC, Intel Xeon).", "r²SCAN+rVV10 elastic constants in VASP, 6 runs (96 to 104 atoms): 600 to 1,135 s each on 16 vCPUs (AMD EPYC, Intel Xeon).", "HSE06 levels in VASP, 4 runs (96 to 104 atoms): 95 to 136 s each on 16 vCPUs (AMD EPYC).", "r²SCAN optical spectrum in VASP, 4 runs (96 to 104 atoms): 308 to 836 s each on 16 vCPUs (AMD EPYC).", "melt and quench on the learned potential PET-MAD-S 1.6, 2 runs (99 atoms): 3,842 to 4,016 s each on 4 vCPUs (AMD EPYC, Intel Xeon)."]}